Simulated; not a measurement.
{"formula": "KNa4SbO5", "space_group": "C2/m", "property": "Bader charges", "method": {"name": "r²SCAN, with Bader's analysis of the density", "program": "our DFT code", "known_error": "In our tests on over 100 crystals, our DFT code's and VASP's mean charges of an element differed by 0.01 e in the median, and by about 0.3 e at most, in perchlorates, where our DFT code's match a calculation with all the electrons."}, "notes": ["A Bader charge is not an oxidation state: in a salt it's usually smaller, and in an alloy it also counts how the atoms share the space.", "Our own script averages the atoms' charges, and gives any maximum of the density on a bond between two like atoms of a non-metal or metalloid to those atoms.", "The values leave out spin–orbit coupling.", "The remaining notes are on the crystal's structure and ground state.", "The gap in r²SCAN is typically 20 to 30% too narrow, by our tests."], "structure": {"cell": {"a": 10.793, "b": 4.386, "c": 7.183, "beta": 105.74}, "sites": [["K", "2a", 0, 0, 0], ["Na", "4i", 0.3173, 0, 0.6262], ["Na", "4i", 0.3161, 0, 0.2326], ["Sb", "2c", 0, 0, 0.5], ["O", "2d", 0, 0.5, 0.5], ["O", "4i", 0.1344, 0, 0.3583], ["O", "4i", 0.138, 0, 0.7508]], "relaxed_in": "r²SCAN", "starting_structure": "a calculated one, made by putting other elements into a structure from the Materials Project or the Crystallography Open Database and relaxing it with the learned potential PET-OMat"}, "values": {"mean_charges_e": {"K": 0.81, "Na": 0.85, "Sb": 2.89, "O": -1.42}, "mean_basin_volumes_Å3": {"K": 21.9, "Na": 8.9, "Sb": 9.9, "O": 18.1}}, "ground_state": {"method": "r²SCAN", "program": "our DFT code", "energy_above_hull_meV_per_atom": 53, "magnetic_order": "none"}, "notes_on_the_results": {"notes": ["The basins leave out 3% of the cell, where the density is under 0.001 electrons per bohr³."]}, "run_times": {"this_property": ["Our DFT code, r²SCAN single point with Bader charges (11 atoms, 240 k-points): 29 s on 4 vCPUs (Intel Xeon)."]}}